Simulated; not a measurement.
{"formula": "C14H20MnN2O10", "space_group": "P-1", "property": "orbital make-up of the electronic states", "method": {"name": "r²SCAN+rVV10, with Löwdin's projections of the states", "program": "our DFT code", "known_error": "In our tests on 61 crystals, our DFT code and VASP agreed within 0.05 eV on a centre and 1 point on a share nine times in ten, but another choice of orbitals often changes a share by 10 to 60% of itself, and typically moves a centre by 0.1 eV, or by 0.3 for an early metal's d and 0.7 for a metal's p."}, "notes": ["Our DFT code projects the states on free atoms' orbitals, made orthogonal by Löwdin's method, and our own script averages over energy, so counts and shares are approximate.", "A shell's centre is the mean energy of the middle 80% of its filled states, over all its element's atoms, and its marks are the means around their 10% and 90% points. Its count includes its share of the bonds, so a formally empty shell has one too.", "Energies are from the valence-band top, and states are counted down to −12 eV. A shell may have gaps between its marks, so its centre is a mean and needn't be a level. Weight in a distant band can pull a mark far out, and the centre too.", "The shares of the highest filled and the lowest empty state are means over any states that are degenerate with them. Those within 0.3 eV can differ, since a flatter band nearby can outweigh that state.", "The rest of the states lies in shells that aren't named, such as most elements' outer s, or in no orbital, as between the atoms. Most metals' empty p shells aren't projected on, so their neighbours' counts and shares take in part of that weight.", "The remaining notes are on the crystal's structure and ground state.", "Without a U, the gap in r²SCAN+rVV10 of a compound with moments on an open d shell can be several times too narrow.", "r²SCAN+rVV10 can choose the wrong magnetic order, or give one to a crystal that really has none."], "caution": "Some of these results are doubtful; see the notes after them.", "values": {"filled_shells": {"N 2p": {"electrons_per_atom": 2.6, "centre_eV": -7.05, "lower_mark_eV": -10.2, "upper_mark_eV": -2.6}, "H 1s": {"electrons_per_atom": 0.5, "centre_eV": -7.61, "lower_mark_eV": -9.8, "upper_mark_eV": -5.2}, "Mn 3d": {"electrons_per_atom": 5.2, "centre_eV": -1.51, "lower_mark_eV": -4.8, "upper_mark_eV": -0.1}, "C 2p": {"electrons_per_atom": 2.4, "centre_eV": -6.5, "lower_mark_eV": -9.7, "upper_mark_eV": -2.8}, "O 2p": {"electrons_per_atom": 4.9, "centre_eV": -5.01, "lower_mark_eV": -9.0, "upper_mark_eV": -2.3}}, "shares_within_0.3_eV_of_the_valence_band_top_percent": {"Mn 3d": 70, "O 2p": 23, "C 2p": 2, "H 1s": 1, "the rest": 5}, "shares_within_0.3_eV_of_the_conduction_band_bottom_percent": {"C 2p": 69, "N 2p": 13, "O 2p": 9, "H 1s": 1, "Mn 3d": 1, "the rest": 6}, "shares_of_the_highest_filled_state_percent": {"Mn 3d": 65, "O 2p": 28, "C 2p": 3, "the rest": 4}, "shares_of_the_lowest_empty_state_percent": {"C 2p": 63, "N 2p": 16, "O 2p": 11, "Mn 3d": 4, "H 1s": 1, "the rest": 6}, "other_spins_edge_below_the_valence_band_top_eV": 1.62, "other_spins_edge_above_the_conduction_band_bottom_eV": 0.05, "top_and_bottom_have_opposite_spins": true}, "structure": {"cell": {"a": 5.345, "b": 8.487, "c": 9.933, "alpha": 105.63, "beta": 99.94, "gamma": 103.32}, "sites": [["N", "2i", 0.1396, 0.2749, 0.6188], ["H", "2i", 0.193, 0.2557, 0.8261], ["H", "2i", 0.1869, 0.3509, 0.1266], ["H", "2i", 0.225, 0.8344, 0.3533], ["H", "2i", 0.2637, 0.7905, 0.0615], ["H", "2i", 0.3254, 0.2517, 0.3108], ["H", "2i", 0.4214, 0.3116, 0.0548], ["H", "2i", 0.4338, 0.9657, 0.6188], ["H", "2i", 0.4607, 0.3986, 0.7989], ["H", "2i", 0.4804, 0.9684, 0.1388], ["H", "2i", 0.4986, 0.3765, 0.5784], ["Mn", "1a", 0, 0, 0], ["C", "2i", 0.0736, 0.8694, 0.6804], ["C", "2i", 0.1179, 0.8197, 0.4344], ["C", "2i", 0.1301, 0.4973, 0.84], ["C", "2i", 0.1968, 0.2307, 0.3811], ["C", "2i", 0.2273, 0.891, 0.5793], ["C", "2i", 0.2451, 0.3531, 0.7745], ["C", "2i", 0.294, 0.3004, 0.5273], ["O", "2i", 0.09, 0.5016, 0.226], ["O", "2i", 0.1752, 0.9379, 0.8167], ["O", "2i", 0.2533, 0.2575, 0.0741], ["O", "2i", 0.2712, 0.6009, 0.9606], ["O", "2i", 0.2898, 0.9099, 0.1217]], "relaxed_in": "r²SCAN+rVV10", "starting_structure": "a measured one from the Crystallography Open Database"}, "ground_state": {"method": "r²SCAN+rVV10", "program": "our DFT code", "energy_above_hull_meV_per_atom": 147, "magnetic_order": "ferromagnetic", "kind_of_order_is_decided_in_this_method": false}, "notes_on_the_results": {"notes": ["What a shell has below the lowest energy that is counted, as in the 2s bands of N, O and F, is left out, so its count can be short. That limit may run through a band here, so the marks and centres of N 2p may depend on it.", "The remaining notes are on the crystal's structure and ground state.", "Its volume ends 7% smaller and its cell's b ends 6% shorter than in the measured structure from which it began. The calculation leaves out thermal and zero-point expansion.", "The magnetic order is undecided, since the lowest states are too close to rank with confidence.", "The gap depends on the order: in r²SCAN+rVV10 and on the same k-points, another state, with opposed spins and no net moment, has a gap that is 0.11 eV wider."]}, "run_times": {"this_property": ["Our DFT code, r²SCAN+rVV10 single point with density of states (47 atoms, 60 k-points, 462-point k-mesh for the density of states, spin-polarised): 2.9 min on 16 vCPUs (AMD EPYC)."]}}